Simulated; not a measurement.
{"series": "P on Al's site in Al2O3, at each charge, as a scatterer of heat", "what_changes": "the charge", "about": "These values are gathered from the members' own records, and the series may have further members that aren't given here. A pair of members is compared in the methods that have both. The methods disagree on it if two put it in opposite orders, each by more than any stated margin, and it's otherwise too close to tell if one is within that margin. Signs are counted likewise. A percentage is null where the mean size is within the margin. Agreement between methods doesn't show that they're right.", "quantities": [{"quantity": "the thermal resistivity that 1e20 defects per cm³ add at 300 K, in m K/kW", "methods_and_checks": ["Each value is from VASP's force constants in that method, our T-matrix for one defect, and phono3py's Boltzmann equation, with our own sum over the three lowest branches. HSE06 and PBEsol take part of their force constants from r²SCAN, so the three aren't independent. Scattering by free carriers is left out, and for dopants that give them the measured added resistivity is typically four times r²SCAN's. For other impurities r²SCAN's is typically off by a factor of 1.6, either way. Both missed our pass mark of 1.5. Defects nearly always lower the conductivity, so the tally of signs says little here."], "members": [{"member": "a charge of +2", "r²SCAN": 3.19, "HSE06": 3.31, "PBEsol": 3.21}, {"member": "a charge of 0", "r²SCAN": 6.31, "HSE06": 6.31, "PBEsol": 7.2}, {"member": "a charge of −2", "note": "It's rough in HSE06, for a reason that its own record gives. In r²SCAN the guest has moved 0.8 Å off the site of the Al that it replaces, so it isn't a plain substitution.", "r²SCAN": 12.0, "HSE06": 13.5, "PBEsol": 11.9}], "agreement": {"all methods": {"on_each_member's_sign": {"agree": 3, "disagree": 0}, "on_each_pair's_order": {"agree": 3, "disagree": 0}}, "HSE06 against r²SCAN": {"on_each_member's_sign": {"agree": 3, "disagree": 0}, "on_each_pair's_order": {"agree": 3, "disagree": 0}, "mean_difference": 0.54, "mean_absolute_difference_as_percent_of_the_mean_size": 7.5, "mean_absolute_difference_in_changes_between_members_as_percent_of_their_mean_size": 17.0}, "PBEsol against r²SCAN": {"on_each_member's_sign": {"agree": 3, "disagree": 0}, "on_each_pair's_order": {"agree": 3, "disagree": 0}, "mean_difference": 0.27, "mean_absolute_difference_as_percent_of_the_mean_size": 4.7, "mean_absolute_difference_in_changes_between_members_as_percent_of_their_mean_size": 11.2}}}, {"quantity": "the fall in the conductivity, as a mean over directions, at 300 K with 1e20 defects per cm³, in per cent", "methods_and_checks": ["Each value is from VASP's force constants in that method, our T-matrix for one defect, and phono3py's Boltzmann equation, with our own sum over the three lowest branches. HSE06 and PBEsol take part of their force constants from r²SCAN, so the three aren't independent. Scattering by free carriers is left out, and for dopants that give them the measured added resistivity is typically four times r²SCAN's. For other impurities r²SCAN's is typically off by a factor of 1.6, either way. Both missed our pass mark of 1.5. Defects nearly always lower the conductivity, so the tally of signs says little here."], "members": [{"member": "a charge of +2", "r²SCAN": 11.0, "HSE06": 10.8, "PBEsol": 10.3}, {"member": "a charge of 0", "r²SCAN": 19.7, "HSE06": 18.8, "PBEsol": 20.5}, {"member": "a charge of −2", "note": "It's rough in HSE06, for a reason that its own record gives. In r²SCAN the guest has moved 0.8 Å off the site of the Al that it replaces, so it isn't a plain substitution.", "r²SCAN": 31.9, "HSE06": 33.1, "PBEsol": 30.0}], "agreement": {"margin": 1.0, "all methods": {"on_each_member's_sign": {"agree": 3, "disagree": 0}, "on_each_pair's_order": {"agree": 3, "disagree": 0}}, "HSE06 against r²SCAN": {"on_each_member's_sign": {"agree": 3, "disagree": 0}, "on_each_pair's_order": {"agree": 3, "disagree": 0}, "mean_difference": 0.0333, "mean_absolute_difference_as_percent_of_the_mean_size": 3.7, "mean_absolute_difference_in_changes_between_members_as_percent_of_their_mean_size": 10.0}, "PBEsol against r²SCAN": {"on_each_member's_sign": {"agree": 3, "disagree": 0}, "on_each_pair's_order": {"agree": 3, "disagree": 0}, "mean_difference": -0.6, "mean_absolute_difference_as_percent_of_the_mean_size": 5.4, "mean_absolute_difference_in_changes_between_members_as_percent_of_their_mean_size": 12.9}}}, {"quantity": "the guest's mean stiffness against being moved alone, as a change in per cent from that of the atom that it replaces", "methods_and_checks": ["Each value is from VASP's force constants in that method, our T-matrix for one defect, and phono3py's Boltzmann equation, with our own sum over the three lowest branches. HSE06 and PBEsol take part of their force constants from r²SCAN, so the three aren't independent. Scattering by free carriers is left out, and for dopants that give them the measured added resistivity is typically four times r²SCAN's. For other impurities r²SCAN's is typically off by a factor of 1.6, either way. Both missed our pass mark of 1.5."], "members": [{"member": "a charge of +2", "r²SCAN": 62.0, "HSE06": 76.0, "PBEsol": 67.0}, {"member": "a charge of 0", "r²SCAN": 9.0, "HSE06": 23.0, "PBEsol": -8.0}, {"member": "a charge of −2", "note": "It's rough in HSE06, for a reason that its own record gives. In r²SCAN the guest has moved 0.8 Å off the site of the Al that it replaces, so it isn't a plain substitution.", "r²SCAN": -29.0, "HSE06": -28.0, "PBEsol": -30.0}], "agreement": {"margin": 2.0, "all methods": {"on_each_member's_sign": {"agree": 2, "disagree": 1}, "on_each_pair's_order": {"agree": 3, "disagree": 0}}, "HSE06 against r²SCAN": {"on_each_member's_sign": {"agree": 3, "disagree": 0}, "on_each_pair's_order": {"agree": 3, "disagree": 0}, "mean_difference": 9.67, "mean_absolute_difference_as_percent_of_the_mean_size": 29.0, "mean_absolute_difference_in_changes_between_members_as_percent_of_their_mean_size": 14.3}, "PBEsol against r²SCAN": {"on_each_member's_sign": {"agree": 2, "disagree": 1}, "on_each_pair's_order": {"agree": 3, "disagree": 0}, "mean_difference": -4.33, "mean_absolute_difference_as_percent_of_the_mean_size": 23.0, "mean_absolute_difference_in_changes_between_members_as_percent_of_their_mean_size": 24.2}}}]}